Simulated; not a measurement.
{"what": "The least recoil energy that knocks H₃O off a surface, as in sputtering and in the ion step of plasma atomic layer etching", "surface": "amorphous HfO₂ with 6.7 OH per nm², then modified (added HCl: 8 in the cell, or 6.7 per nm²)", "kick": "It's given to the group H₃O, led by its O, along the outward normal. All its atoms get the same velocity, whereas a real collision usually hits one. Of a recoil of the O alone, only 84% would be the motion of the group as a whole, so its threshold could be quite different.", "series": "Other records change the material, its ending, the modifier, its coverage, the kicked atoms or the angle.", "method": "Born–Oppenheimer molecular dynamics in plane-wave PAW DFT, with r²SCAN in VASP, a cutoff of 400 eV and no dipole correction. It has Γ alone, Gaussian smearing of 0.08 eV, whose free energy it follows, and the PAW files Cl, H, Hf_pv and O.", "search": "The kicked atoms are given one common velocity, and the rest start still, at 0 K. Velocity Verlet moves them on VASP's forces, with no thermostat and a time step that keeps each move under about 0.1 Å. As bonds stretch, the electrons are solved again from spin-polarised starts, and a lower state is taken. A trial near the threshold then goes back to about where that state became the lower. The energy that it still gains is added to the outward motion of the kicked atoms and their ligands. A trial ends once the leading atom has turned back, or has come clear, with whatever it carries, by 2.5 Å more than the covalent radii's sum and at least 4 Å, or by 0.8 Å less once it's over the whole slab and pulled by under 0.2 eV/Å. One that does neither in 1.6 ps or 700 steps, or that nears the slab's next image, counts as not leaving. One that is clear counts as leaving if it has energy to spare. That is its kinetic energy along the normal, less the binding that remains and the numerical drift of the total energy, of which a hot molecule, or one with atoms that weren't kicked, is charged only its rise's share. The binding comes from the slab and the fragment calculated apart, each neutral and as it stands. Kicks are tried until one that takes it off and one that doesn't lie within 6%. That assumes that a stronger kick never does less, which can fail where the atom runs into others or can take them with it. Where that seemed likely, a weaker kick was tried too.", "limits": "This is one site and one direction, and counts only the first flight. What leaves is taken to be neutral, and the electrons stay in their lowest state that was found. Their total spin is free to change, which a real flight may be too quick for, and would then cost more. There are no vibrations, which would spread the threshold, and no spin–orbit coupling, which would lower it for a heavy open-shell atom. It isn't the ion energy at which sputtering begins, since an ion passes on only part of its energy, and that has to be turned outwards.", "check_against_measurements": "Three thresholds in r²SCAN were checked against electron-beam damage. A threshold's largest part is the energy to free an atom, which was checked by 24 elements' cohesive energies, without zero-point or spin–orbit terms. In r²SCAN those are a mean of 0.36 eV (6%) off, and the differences between elements 0.51 eV (25%), of which 94% have the right sign. The three thresholds meet the marks that were set beforehand, and those differences miss theirs, of 20%. Neither check has a surface of this sort, so it's unchecked.", "slab": "Hf₂₈Cl₈H₂₂O₆₃, over 119 Å². The slab was cut from a glass that the learned potential PET-MAD-S 1.6 quenched from the melt, and that r²SCAN+rVV10 relaxed to zero stress. Its lower part is held, and carries three split water molecules. That potential placed the water, and annealed the slab, and r²SCAN+rVV10 then chose among several forms. Of the surface before its modification: This is one patch of 1.2 nm² of one glass, whose sites differ from each other and from other patches'. The modified layer is the lowest, in r²SCAN+rVV10 in our DFT code, of those that learned potentials proposed after 12,575 trial structures. A plasma leaves a layer that is less ordered, and often thicker. Its lattice is r²SCAN+rVV10's, from our DFT code. Its free atoms were relaxed in r²SCAN in VASP, to a largest force of 0.04 eV/Å.", "threshold_in_r²SCAN": {"eV": 3.35, "between_eV": [3.186, 3.361], "found": "where the spare energy vanishes, by interpolation", "the_O_leaves_just_above_it_as": "H₂O"}, "the_kicked_atoms": {"about": "In r²SCAN, before the kick. Bonds are judged by distance, up to 1.25 times the covalent radii's sum, but none is counted between a compound's cations, and only one for an H on a non-metal. Bader's charges scatter by about 0.1 e between like atoms.", "kicked_mass_Da": 19.0, "depth_of_the_O_under_the_highest_atom_Å": 0.41, "bonds_to_the_rest_Å": "none", "bonds_within_the_group_Å": {"O–H": [0.98, 1.01, 1.12]}, "nearest_contact": "H–O, at 1.32 Å. With no bond by that rule, it may still be held by its charge or by hydrogen bonds.", "Bader_charges_e": {"the_kicked_O": -1.38, "the_whole_group": 0.73}, "the_slab's_gap_on_these_k_points_eV": 4.44}, "frozen_removal_energy": {"about": "The energy to take the kicked atoms far away with every atom frozen, theirs and the slab's, as single points on the r²SCAN structure. The slab and the free atoms are each neutral, and each the lowest that a few starting spins led to. The other methods start from r²SCAN's electronic states, and only rVV10 has long-range dispersion. Nothing relaxes, so it's more than a desorption energy.", "eV": {"r²SCAN": 6.7, "r²SCAN+rVV10": 6.82, "PBEsol": 6.54, "RPBE": 5.84, "HSE06": 7.11}, "the_methods": "agree that it costs energy", "spread_eV": 1.27, "spread_%_of_r²SCAN's": 19.0, "moments_in_r²SCAN_μB": {"free H₃O": 1, "the slab that is left": 0.99}}, "trials_in_r²SCAN": [{"kick_eV": 2.713, "kicked_atoms_that_the_O_left_behind": ["H"], "after_fs": 273, "steps_calculated": 306, "highest_rise_of_the_group's_centre_Å": 3.8, "drift_of_the_total_energy_%_of_the_kick": 35.2}, {"kick_eV": 3.02, "kicked_atoms_that_the_O_left_behind": ["H"], "after_fs": 168, "steps_calculated": 166, "highest_rise_of_the_group's_centre_Å": 4.09, "binding_that_remains_eV": 0.12, "spare_eV": -0.25, "drift_of_the_total_energy_%_of_the_kick": 21.0}, {"kick_eV": 3.186, "kicked_atoms_that_the_O_left_behind": ["H"], "after_fs": 156, "steps_calculated": 149, "highest_rise_of_the_group's_centre_Å": 4.27, "kinetic_energy_along_the_normal_eV": 0.15, "binding_that_remains_eV": 0.12, "drift_of_the_total_energy_%_of_the_kick": 14.6}, {"kick_eV": 3.361, "kicked_atoms_that_the_O_left_behind": ["H"], "after_fs": 144, "steps_calculated": 134, "highest_rise_of_the_group's_centre_Å": 4.33, "kinetic_energy_along_the_normal_eV": 0.3, "binding_that_remains_eV": 0.14, "drift_of_the_total_energy_%_of_the_kick": 12.6}, {"kick_eV": 3.741, "kicked_atoms_that_the_O_left_behind": ["H"], "after_fs": 138, "steps_calculated": 123, "highest_rise_of_the_group's_centre_Å": 4.44, "binding_that_remains_eV": 0.17, "spare_eV": 0.11, "drift_of_the_total_energy_%_of_the_kick": 10.9}, {"kick_eV": 7.483, "after_fs": 91, "steps_calculated": 81, "highest_rise_of_the_group's_centre_Å": 5.75, "kinetic_energy_along_the_normal_eV": 2.06, "binding_that_remains_eV": 2.17, "spare_eV": -0.27, "drift_of_the_total_energy_%_of_the_kick": 2.2}, {"kick_eV": 7.895, "after_fs": 81, "steps_calculated": 76, "highest_rise_of_the_group's_centre_Å": 5.47, "kinetic_energy_along_the_normal_eV": 2.64, "binding_that_remains_eV": 2.24, "spare_eV": 0.26, "drift_of_the_total_energy_%_of_the_kick": 1.9}, {"kick_eV": 9.681, "after_fs": 58, "steps_calculated": 66, "highest_rise_of_the_group's_centre_Å": 4.82, "kinetic_energy_along_the_normal_eV": 4.84, "binding_that_remains_eV": 2.41, "spare_eV": 2.31, "drift_of_the_total_energy_%_of_the_kick": 1.3}], "the_slowest_flight_that_left": {"about": "In r²SCAN, after the kick of 3.361 eV. The rise, the kinetic energy and the pull are along the normal, for the centre of mass of the kicked atoms with any ligands that hung on them, less any that have broken away. Their moment is that within the PAW spheres, which hold only part of it.", "columns": ["fs", "rise_Å", "kinetic_energy_eV", "the_cell's_potential_energy_eV", "pull_back_eV_per_Å", "moment_μB"], "rows": [[8.8, 0.51, 3.07, 0.25, 1.01, 0.0], [18.9, 1.04, 2.43, 0.81, 1.3, 0.0], [29.31, 1.52, 1.73, 1.28, 1.54, 0.0], [43.31, 2.03, 0.93, 1.65, 1.59, 0.0], [66.65, 2.51, 0.31, 1.64, -5.26, 0.0], [86.06, 3.04, 1.1, 1.64, 1.88, 0.0], [102.64, 3.51, 0.58, 1.96, 4.29, 0.0], [126.38, 4.01, 0.17, 1.63, -0.74, 0.0]], "as_H₂O_comes_clear": {"angle_from_the_normal_deg": 30, "kinetic_energy_of_its_sideways_motion_eV": 0.1, "kinetic_energy_of_its_rotation_and_vibration_eV": 0.04, "kinetic_energy_of_the_slab_eV": 1.74, "largest_move_of_an_atom_of_the_slab_Å": 3.39}}, "tests_of_the_method": {"The frozen removal energy in r²SCAN on a shifted 2×2 mesh": {"eV": 6.7, "difference_eV": 0.0, "difference_%": 0.0}}, "structure": {"about": "In Å, with atoms counted from 0.", "cell": [[11.045, 0.0, 0.0], [-0.301, 10.819, 0.0], [0.0, 0.0, 28.3]], "symbols": ["O", "O", "O", "Hf", "Hf", "O", "O", "O", "Hf", "O", "Hf", "Hf", "O", "O", "O", "O", "O", "Hf", "O", "Hf", "Hf", "O", "O", "O", "O", "O", "O", "Hf", "O", "O", "Hf", "O", "Hf", "Hf", "O", "Hf", "O", "O", "O", "Hf", "O", "H", "H", "O", "H", "H", "O", "H", "H", "O", "Hf", "O", "O", "O", "O", "O", "Hf", "Hf", "O", "O", "Hf", "O", "O", "Hf", "O", "O", "O", "O", "Hf", "O", "O", "O", "Hf", "Hf", "Hf", "O", "Hf", "O", "O", "O", "O", "Hf", "O", "O", "O", "O", "H", "H", "H", "H", "Cl", "H", "H", "Cl", "H", "H", "H", "H", "Cl", "Cl", "Hf", "O", "Hf", "O", "O", "O", "O", "Hf", "O", "O", "O", "H", "Cl", "H", "Cl", "H", "H", "Cl", "H", "Cl", "H"], "positions": [[4.261, 1.958, 4.916], [9.528, 8.735, 4.066], [10.165, 4.413, 4.75], [1.026, 4.792, 4.981], [-0.088, 9.996, 4.558], [4.146, 7.474, 2.655], [6.901, 8.256, 4.61], [1.971, 3.436, 3.627], [3.057, 7.979, 4.209], [5.046, 4.194, 6.951], [2.333, 1.742, 4.914], [5.618, 2.347, 6.356], [9.872, 0.572, 5.287], [7.57, 2.533, 5.751], [1.544, 9.102, 3.87], [0.983, 5.385, 6.872], [2.018, 6.307, 4.3], [8.725, 8.243, 5.782], [9.403, 6.454, 6.39], [8.717, 4.309, 6.109], [5.617, 9.168, 6.042], [10.53, 9.066, 6.431], [4.279, 2.08, 8.061], [5.564, 0.263, 6.567], [1.72, 0.124, 5.932], [3.958, 7.954, 6.117], [6.887, 7.56, 6.973], [8.797, 1.012, 6.78], [7.66, 9.826, 6.836], [9.74, 2.813, 7.216], [-0.152, 6.857, 7.828], [7.726, 4.499, 7.956], [0.732, 10.249, 7.7], [0.517, 3.438, 7.92], [1.548, 3.061, 6.13], [6.206, 5.764, 7.69], [1.466, 8.172, 7.661], [6.846, 1.814, 8.203], [5.192, 9.052, 8.168], [3.387, 7.977, 8.179], [6.962, 5.309, 5.578], [6.879, 6.044, 4.958], [6.892, 8.544, 3.691], [1.034, 0.885, 3.479], [0.503, 1.544, 3.021], [2.618, 3.776, 3.006], [4.565, 9.685, 4.312], [4.377, 10.627, 4.22], [3.936, 6.808, 2.0], [4.179, 6.161, 8.316], [4.055, 3.958, 8.821], [9.384, 8.088, 8.764], [9.953, 0.174, 8.241], [10.369, 5.062, 8.693], [5.802, 4.39, 9.603], [2.779, 10.205, 8.549], [5.225, 0.34, 8.646], [7.337, 8.718, 8.753], [0.979, 1.474, 8.346], [3.867, 2.844, 10.715], [7.426, 3.202, 9.597], [-0.027, 3.095, 10.204], [0.437, 6.924, 9.975], [6.471, 6.989, 14.429], [6.738, 6.888, 9.432], [0.421, 9.868, 9.688], [4.385, 0.237, 10.542], [6.668, 10.459, 9.584], [2.266, 10.148, 10.59], [2.085, 3.971, 9.154], [7.943, 8.674, 10.837], [2.993, 8.198, 10.258], [10.072, 8.591, 10.666], [7.548, 6.617, 11.264], [4.812, 1.595, 11.981], [1.093, 4.988, 11.654], [1.914, 3.167, 11.074], [9.538, 6.817, 11.576], [3.503, 5.57, 10.945], [3.063, 10.543, 12.832], [0.929, 8.719, 11.877], [1.983, 6.8, 11.355], [0.176, 5.553, 15.372], [4.917, 5.498, 14.567], [5.933, 7.44, 12.396], [-0.465, 7.839, 15.903], [4.406, 5.896, 10.83], [5.701, 8.363, 12.197], [3.677, 9.89, 13.224], [2.275, 10.579, 13.495], [2.726, 2.79, 13.416], [3.998, 5.721, 14.289], [0.106, 8.545, 15.455], [4.945, 8.693, 15.163], [0.82, 9.062, 12.815], [-1.379, 8.025, 15.589], [5.094, 4.539, 14.435], [-0.194, 6.79, 15.634], [7.554, 6.072, 16.311], [2.433, 6.962, 13.774], [10.718, 1.045, 9.955], [8.307, 4.772, 10.66], [10.327, 5.071, 10.696], [8.808, 1.751, 10.254], [6.473, 1.989, 11.06], [7.352, 5.649, 13.14], [8.408, 1.19, 13.195], [7.889, 0.232, 11.275], [1.561, 1.129, 11.042], [9.577, 10.5, 11.292], [5.881, 10.621, 12.493], [9.14, 1.844, 13.228], [12.058, -0.664, 14.48], [8.031, 4.96, 13.328], [5.82, 2.45, 14.162], [7.652, 1.637, 13.646], [-0.423, 5.015, 14.805], [9.841, 3.87, 13.164], [6.054, 10.431, 13.43], [8.225, 8.672, 14.119], [1.004, 5.622, 14.86]], "held_atoms": [0, 1, 2, 3, 4, 5, 6, 7, 8, 9, 10, 11, 12, 13, 14, 15, 16, 17, 18, 19, 20, 21, 22, 23, 24, 25, 26, 27, 28, 29, 30, 31, 32, 33, 34, 35, 36, 37, 38, 39, 40, 41, 42, 43, 44, 45, 46, 47, 48], "kicked_atoms": [85, 92, 95, 97], "direction_of_the_kick": [0, 0, 1], "moves_of_over_0.2_Å_by_the_end_of_the_trial_at_3.361_eV": {"O 82": [-0.78, 2.47, 1.31], "O 85": [0.09, -1.62, 4.37], "H 92": [-0.95, -1.94, 5.56], "H 95": [0.85, -2.75, 4.79], "H 97": [-0.11, 1.39, 2.04], "H 111": [-0.05, 0.23, -0.16], "Cl 112": [0.07, -0.43, 0.28], "H 116": [-1.12, 2.76, 1.62], "Cl 119": [0.22, -0.08, 0.16], "H 120": [-1.09, 3.01, 1.09]}}, "notes_on_the_results": {"doubts": ["The H₃O is an ion on the surface, by its Bader charge, and what leaves is taken to be neutral. Unless a proton moves, much of the threshold is the cost of moving an electron."]}, "run_times": ["r²SCAN relaxation in VASP (121 atoms): 628 s on 32 vCPUs (AMD EPYC).", "single point in VASP (r²SCAN), 12 runs (115 to 121 atoms): 89 to 1,661 s each on 32 vCPUs (AMD EPYC, Intel Xeon).", "single points of a free atom or molecule in VASP, in several spin states (r²SCAN), 9 runs (3 to 6 atoms): 31 to 229 s each on 16 vCPUs (AMD EPYC, Intel Xeon).", "a leg of a r²SCAN trajectory in VASP, 15 runs (121 atoms): 1,760 to 4,675 s each on 32 vCPUs (AMD EPYC, Intel Xeon).", "single points in VASP (r²SCAN, r²SCAN+rVV10, PBEsol, RPBE), 2 runs (117 to 121 atoms): 314 to 3,029 s each on 32 vCPUs (AMD EPYC, Intel Xeon).", "single points of a free atom or molecule in VASP, in several spin states (r²SCAN, r²SCAN+rVV10, PBEsol, RPBE) (4 atoms): 70 s on 16 vCPUs (AMD EPYC).", "r²SCAN single point in VASP, with Bader's charges by critic2 (121 atoms): 128 s on 32 vCPUs (AMD EPYC).", "single points in VASP (r²SCAN, HSE06), 2 runs (117 to 121 atoms): 934 to 4,438 s each on 32 vCPUs (AMD EPYC, Intel Xeon).", "single points of a free atom or molecule in VASP, in several spin states (r²SCAN, HSE06) (4 atoms): 54 s on 16 vCPUs (Intel Xeon)."]}